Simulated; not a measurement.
{"formula": "Cs3PaSe4", "space_group": "Cmmm", "property": "relaxed structure and formation energy", "method": {"name": "r²SCAN+rVV10", "program": "dft", "known_error": "On compounds of Pa to Cm in our tests, with or without rVV10, it missed over 50 measured formation enthalpies by 0.07 to 0.08 eV per atom and 147 volumes by 2.2% on average. Its competing phases and elements may have used any of our builds. Put on one zero, their energies agreed within 0.13 meV per atom in nine of ten, but about one magnetic run in fifty ended in another state."}, "notes": ["A learned potential took the relaxation's first steps, and DFT finished it. No distortion of lower symmetry was looked for, except any that an order of spins or orbitals brings, so the crystal may be unstable against one.", "The values with spin–orbit coupling rest on a further run, with no atom moved. All the others leave it out. With Pa to Cm we haven't tested the coupling's effect on the formation energy against measurement, and it can differ much between functionals and between programs.", "The hull is built from a list of measured and predicted phases of these elements, in the same method. Most of those were relaxed by a learned potential and then loosely by DFT, which in a few left the potential's cell as it was.", "In our tests the cohesive energies of Th to Cm missed by up to 1 eV per atom.", "A label such as Cs1 counts that element's sites, in the structure's order.", "The formation energy is relative to bcc Cs, tetragonal Pa and trigonal Se.", "Our list of phases has no other structure of this formula, so none was compared.", "Few compounds of Pa have been made, so a missing competing phase is likelier than usual.", "Protactinium has no stable isotope, so this crystal is radioactive.", "The gap in r²SCAN+rVV10 is typically 20 to 30% too narrow, by our tests.", "With spin–orbit coupling a gap in r²SCAN+rVV10 is usually too narrow, so it needn't be nearer the real one than the gap without."], "structure": {"cell": {"a": 10.019, "b": 13.974, "c": 4.422}, "sites": [["Cs", "2a", 0, 0, 0], ["Cs", "4f", 0.25, 0.25, 0.5], ["Pa", "2b", 0.5, 0, 0], ["Se", "4h", 0.3116, 0, 0.5], ["Se", "4i", 0, 0.3092, 0]], "relaxed_in": "r²SCAN+rVV10", "before_relaxation": {"source": "a calculated one from the Alexandria database", "space_group": "Cmmm", "cell": {"a": 9.994, "b": 14.372, "c": 4.508}, "sites": [["Cs", "2a", 0, 0, 0], ["Cs", "4f", 0.25, 0.25, 0.5], ["Pa", "2b", 0.5, 0, 0], ["Se", "4h", 0.312, 0, 0.5], ["Se", "4i", 0, 0.3135, 0]]}}, "values": {"formation_energy_eV_per_atom": -1.547, "energy_above_hull_meV_per_atom": 0, "cohesive_energy_eV_per_atom": 4.05, "band_gap_eV": 1.35, "gap_is_direct": false, "least_direct_gap_eV": 1.39, "density_g_per_cm3": 5.07, "volume_Å3_per_atom": 38.69, "magnetic_order": "none", "formation_energy_with_spin_orbit_eV_per_atom": -1.555, "band_gap_with_spin_orbit_eV": 1.08, "least_direct_gap_with_spin_orbit_eV": 1.14, "dimensions_of_bonding": 3, "is_polar": false, "nearest_neighbours_Å": {"Pa–Se": 2.67, "Cs–Se": 3.44}, "neighbours": {"Cs1": "6 Se (4 at 3.83 and 2 at 4.32 Å) [CsSe₆ octahedron, uneven bonds, angles 71 to 109°]", "Cs2": "6 Se (4 at 3.44 and 2 at 3.55 Å)", "Pa": "6 Se (2 at 2.67 and 4 at 2.91 Å) [PaSe₆ octahedron, angles 81 to 99°]", "Se1": "2 Pa at 2.91 Å (99° apart) and 4 Cs (2 at 3.55 and 2 at 3.83 Å)", "Se2": "1 Pa at 2.67 Å and 5 Cs (4 at 3.44 and 1 at 4.32 Å)"}, "lowest_mixture_of_other_formulas": [{"formula": "Cs5PaSe5", "space_group": "C2", "share_of_atoms": 0.688, "formation_energy_eV_per_atom": -1.471, "structure_is_by_analogy": true}, {"formula": "CsPaSe3", "space_group": "Pm-3m", "share_of_atoms": 0.312, "formation_energy_eV_per_atom": -1.641, "structure_is_from": "OQMD"}], "energy_above_that_mixture_meV_per_atom": -23}, "notes_on_the_results": {"notes": ["Through its 6 Se, Pa shares edges with 2 Pa. That count leaves out Cs.", "The relaxed crystal is itself among the listed phases, one from Alexandria.", "No moments survive from a start with parallel spins.", "The band gap is indirect, from the zone-boundary point k = (0, 1, 0) to the zone-boundary point k = (0.5, 0.5, 0.5). The least direct gap lies at the zone-boundary point k = (0, 0, 0.5). Here k is in the reciprocal axes of the conventional cell."]}, "run_times": {"relaxation_and_ground_state": ["The learned potential PET-MAD, first guess at the structure, which DFT may not use (8 atoms): 15 s on 4 vCPUs (AMD EPYC).", "r²SCAN+rVV10 single point, 2 runs (8 atoms): 14 s (32 k-points, spin-polarised) and 20 s (24 k-points) on 4 vCPUs (Intel Xeon).", "r²SCAN+rVV10 relaxation (8 atoms, 32 k-points, 8 steps): 27 s on 4 vCPUs (Intel Xeon).", "r²SCAN+rVV10 relaxation (8 atoms, 144 k-points, 2 steps): 11 s on 16 vCPUs (Intel Xeon).", "r²SCAN+rVV10 single point with band energies (8 atoms, 32 k-points, bands at 58 k-points): 6 s on 16 vCPUs (AMD EPYC).", "r²SCAN+rVV10 single point with band energies (8 atoms, 32 k-points, bands at 30 k-points): 17 s on 4 vCPUs (Intel Xeon).", "r²SCAN+rVV10+SOC single point with band energies, 2 runs (8 atoms, 24 k-points): 10 s (with a search for the band edges over many further k-points) and 14 s (bands at 11 k-points) on 16 vCPUs (Intel Xeon).", "Together these used 17 vCPU-minutes."]}}